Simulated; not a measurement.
{"material": "amorphous SiO₂/largely crystalline HfO₂ with an oxide layer of 50% Dy and 50% Ge", "family": "dipole layers between amorphous silica and largely crystalline hafnia", "design": {"dopant": "Ge", "codopant": "Dy", "share": 50}, "added_cations_1e14_per_cm2": {"Dy": 3.63, "Ge": 3.63}, "method": "Learned potentials made this structure. NEP89 quenched the two films, and PET-MAD relaxed them, and then, with every mass set to 25 u, melted the middle of the stack at 5000 K, held it at 3200 K for 4.5 ps, cooled it to 1400 K in 9 ps and then to 100 K, and relaxed it. r²SCAN in our DFT code at 500 eV (PAW, Γ point, dipole correction) then relaxed it for up to 12 steps, towards 0.12 eV/Å. Atoms tagged 0 stayed where the potentials put them, and those tagged 2 moved as one body. The undoped stacks' and crystalline oxides' values were calculated beforehand in our DFT code, with the same PAW files. A threshold shift is the vacuum step of a blank, which is the same stack with a layer of HfO₂, less this stack's. The learned potential is poor for open 4f shells, so it melted Y in place of Dy, and only the DFT relaxation tells the two apart. There Dy is trivalent, with its 4f electrons held in the core, so their levels are left out of the gap.", "check_against_measurements": "This method missed its check: for six elements, differences between mean shifts were 0.32 V off, where 0.25 was allowed and predicting no change gives 0.44. That supports a large change's direction, and not its size. The other quantities are unchecked. Measured with Dy alone, in other stacks: about −0.25 V from a 1 nm cap, of which an unknown share reached the interface (Van Elshocht et al., Journal of Vacuum Science and Technology B 27, 209, 2009). No measured shift was compared for Ge.", "limits": "There is no silicon channel, gate metal or fixed charge, and the layer was put at the interface by hand. The potentials have no explicit long-range electrostatics. PET-MAD's energies favour large dipoles more than r²SCAN's do, so it probably exaggerates differences between layers. The slab's free faces can set its gap. The melt's height is fixed by an assumed volume for each oxide, which the added thickness mostly repeats.", "note": "This is one small glass. Its step scatters from glass to glass by 0.6 to 1.2 V, depending on the layer, so only the mean of many is a prediction. A state's shares are as our DFT code divides it among the atoms, and another division would give other shares.", "caution": "Some of these results are doubtful; see the notes after them.", "zero_of_the_shifts": "The blank only adds HfO₂ to HfO₂, which should shift nothing, yet its vacuum step lies 0.26 ± 0.05 V from that of the stack with no layer, for an unknown cause. So the zero of these shifts is unsure by about that much, and those from the blank were mostly more negative than the measured ones. This layer's mean shift is negative from the blank and positive from the stack with no layer, so the calculation doesn't show which way it moves a threshold.", "threshold_shift_of_all_cells_V": {"mean": -0.188, "standard_error": 0.068, "cells": 127, "mean_from_the_stack_with_no_layer": 0.074}, "r2SCAN": {"vacuum_step_hafnia_less_silica_eV": -0.867, "slab_gap_eV": 4.032, "highest_filled_state_shares": {"Si": 0.0, "O": 0.95, "Hf": 0.05, "Dy": 0.0, "Ge": 0.0}, "lowest_empty_state_shares": {"Si": 0.06, "O": 0.57, "Hf": 0.15, "Dy": 0.02, "Ge": 0.2}, "threshold_shift_V": 0.246, "largest_force_left_eV_per_angstrom": 0.114, "dopants": {"Dy": {"effective_coordination_number": 4.48, "oxygen_bond_angstrom": 2.218, "share_of_its_oxygens_on_Si": 0.47, "share_of_its_oxygens_on_Hf": 0.6}, "Ge": {"effective_coordination_number": 3.98, "oxygen_bond_angstrom": 1.77, "share_of_its_oxygens_on_Si": 0.56, "share_of_its_oxygens_on_Hf": 0.44}}, "Si_O_Si_bridges": 37, "oxygens_on_one_Si": 22, "O_O_bonds": 0}, "structure_from_the_learned_potentials": {"cell_angstrom": [10.5, 10.5, 30.0], "elements": "Si O O Si Si O O O O Si O O O Si O Si O Si O O O O Si O Si Si Si Si O O Si O O O Si Si Si Si O O O O Si O O O Si O O O O O O O O Si O O O O O O O O O Si O Si O Si O Si O O O Hf O O Hf O Hf Hf Hf O O Hf Hf O Hf O O O Hf O Hf O O O O O Hf Hf O O Hf O Hf O O O O O O Hf Hf O O Hf O O O O O Hf O Hf O O O Hf O Hf O O O Hf Hf O O Hf O O O O O O O Dy Ge O O O O Ge Dy Ge Dy O Dy O O Ge O O O O", "tags": "0111101011101010110111000111001100110100100001010011111111011110001000012122112121212112222112111121222122111121111221221211222222122112121121211111111111111111111111", "positions_angstrom": [[6.169, 8.598, 8.833], [2.725, 9.188, 10.399], [9.725, 3.15, 10.145], [9.562, 1.273, 13.734], [8.424, 2.309, 16.432], [3.147, 6.063, 7.074], [4.201, 8.816, 18.773], [7.966, 6.501, 6.33], [4.362, 9.646, 12.454], [1.596, 0.848, 15.292], [9.961, 2.35, 12.59], [3.481, 0.656, 8.493], [2.792, 3.791, 12.138], [1.668, 5.991, 7.764], [9.11, 1.43, 17.598], [1.436, 3.488, 6.465], [2.768, 10.299, 14.775], [3.675, 10.289, 11.168], [7.749, 8.847, 9.024], [0.924, 7.97, 14.861], [5.096, 0.488, 10.51], [9.041, 2.165, 14.961], [9.06, 3.06, 6.81], [9.16, 4.525, 7.455], [2.323, 1.757, 8.681], [9.273, 3.519, 11.684], [6.18, 4.074, 11.787], [1.52, 7.981, 10.229], [2.502, 4.258, 5.452], [5.231, 5.897, 5.674], [9.147, 8.071, 9.589], [5.072, 3.091, 11.087], [0.892, 1.212, 9.203], [1.892, 6.64, 9.244], [5.481, 6.85, 11.403], [2.693, 3.765, 15.539], [6.396, 6.218, 6.818], [5.084, 8.703, 13.532], [6.425, 4.864, 7.755], [9.197, 1.808, 7.844], [2.232, 4.625, 16.854], [5.918, 7.503, 7.673], [6.14, 3.351, 7.178], [2.119, 2.193, 7.129], [5.834, 2.175, 8.247], [2.953, 2.922, 9.615], [3.899, 4.96, 6.101], [6.026, 9.601, 14.464], [10.445, 3.09, 5.87], [4.702, 3.563, 6.429], [7.12, 6.436, 18.552], [2.968, 1.217, 11.548], [5.533, 7.987, 10.218], [7.598, 3.319, 11.826], [6.352, 5.531, 11.029], [3.463, 2.737, 11.139], [1.132, 7.487, 11.693], [8.952, 0.664, 10.162], [7.493, 2.953, 6.295], [3.364, 0.513, 19.707], [3.985, 6.337, 11.853], [0.179, 8.664, 9.506], [2.757, 5.029, 14.442], [9.209, 6.753, 8.662], [0.376, 6.528, 6.843], [5.028, 0.92, 8.912], [0.336, 0.454, 14.362], [9.854, 1.72, 9.326], [5.696, 10.062, 8.412], [9.309, 6.097, 7.213], [1.32, 4.409, 7.824], [4.323, 7.78, 17.501], [7.382, 10.15, 22.731], [5.568, 3.676, 20.947], [2.129, 2.414, 24.496], [5.633, 3.786, 23.021], [3.91, 7.832, 14.232], [5.709, 4.353, 17.178], [3.884, 6.369, 24.124], [5.715, 7.94, 16.66], [2.132, 3.784, 23.023], [6.634, 9.819, 16.313], [9.132, 9.036, 23.024], [10.461, 8.589, 18.414], [5.635, 5.224, 24.547], [5.4, 10.404, 19.37], [9.239, 10.236, 18.731], [7.381, 7.624, 22.539], [0.384, 6.371, 24.124], [0.379, 7.623, 22.539], [9.132, 7.665, 24.497], [5.117, 0.184, 17.261], [0.324, 7.638, 20.216], [5.634, 10.474, 24.546], [5.16, 2.389, 16.959], [7.241, 9.52, 18.889], [0.641, 3.504, 18.852], [9.209, 3.553, 20.922], [2.129, 7.664, 24.499], [9.444, 6.304, 17.224], [2.131, 9.035, 23.025], [7.384, 6.371, 24.123], [3.877, 7.623, 22.54], [0.735, 0.646, 19.337], [0.382, 1.121, 24.121], [0.382, 10.148, 22.733], [3.983, 2.415, 20.433], [3.136, 2.244, 17.909], [2.086, 2.976, 20.952], [2.943, 8.025, 16.696], [0.378, 2.372, 22.537], [5.665, 2.056, 18.931], [9.615, 4.999, 12.181], [9.923, 7.928, 16.306], [0.21, 2.285, 20.474], [9.132, 10.474, 24.547], [3.876, 2.372, 22.538], [5.68, 4.958, 19.154], [0.384, 4.9, 22.734], [2.133, 10.473, 24.548], [1.306, 6.02, 19.318], [5.63, 2.416, 24.492], [5.68, 1.024, 21.016], [7.261, 2.354, 20.471], [2.135, 5.223, 24.548], [3.883, 1.122, 24.122], [9.13, 2.416, 24.493], [3.883, 4.899, 22.733], [5.63, 7.665, 24.495], [9.133, 3.786, 23.021], [1.701, 2.475, 15.233], [7.383, 1.122, 24.12], [3.882, 10.148, 22.734], [7.406, 3.904, 19.246], [8.61, 9.435, 16.67], [5.632, 9.036, 23.023], [4.032, 7.56, 20.407], [7.378, 2.375, 22.536], [5.568, 8.857, 20.864], [7.441, 7.588, 20.262], [9.134, 5.224, 24.547], [9.135, 6.446, 20.347], [7.383, 4.901, 22.731], [5.704, 6.381, 20.665], [6.073, 7.69, 12.693], [9.17, 8.924, 20.725], [4.116, 3.03, 15.425], [7.416, 5.826, 16.378], [2.556, 8.558, 15.079], [8.866, 1.113, 20.23], [1.438, 0.287, 16.846], [5.442, 4.471, 13.222], [2.158, 8.374, 20.821], [3.733, 4.993, 13.001], [9.295, 4.841, 18.853], [2.196, 0.839, 18.353], [7.686, 10.103, 11.366], [8.416, 3.894, 16.743], [9.915, 6.978, 12.853], [8.727, 7.16, 14.881], [8.76, 8.056, 11.189], [2.075, 4.575, 18.609], [3.638, 4.272, 19.416], [8.528, 0.183, 13.168], [4.213, 6.474, 18.467], [6.924, 1.58, 16.236]]}, "structure_after_r2SCAN": {"cell_angstrom": [10.5, 10.5, 30.0], "elements": "Si O O Si Si O O O O Si O O O Si O Si O Si O O O O Si O Si Si Si Si O O Si O O O Si Si Si Si O O O O Si O O O Si O O O O O O O O Si O O O O O O O O O Si O Si O Si O Si O O O Hf O O Hf O Hf Hf Hf O O Hf Hf O Hf O O O Hf O Hf O O O O O Hf Hf O O Hf O Hf O O O O O O Hf Hf O O Hf O O O O O Hf O Hf O O O Hf O Hf O O O Hf Hf O O Hf O O O O O O O Dy Ge O O O O Ge Dy Ge Dy O Dy O O Ge O O O O", "tags": "0111101011101010110111000111001100110100100001010011111111011110001000012122112121212112222112111121222122111121111221221211222222122112121121211111111111111111111111", "positions_angstrom": [[6.169, 8.598, 8.833], [2.713, 9.201, 10.372], [9.7, 3.162, 10.103], [9.558, 1.322, 13.689], [8.402, 2.382, 16.368], [3.147, 6.063, 7.074], [4.2, 8.885, 18.72], [7.966, 6.501, 6.33], [4.343, 9.643, 12.418], [1.587, 0.896, 15.229], [9.956, 2.383, 12.533], [3.481, 0.656, 8.493], [2.789, 3.81, 12.107], [1.668, 5.991, 7.764], [9.067, 1.506, 17.55], [1.436, 3.488, 6.465], [2.757, 10.343, 14.716], [3.656, 10.301, 11.147], [7.749, 8.847, 9.024], [0.912, 8.014, 14.814], [5.084, 0.502, 10.506], [9.053, 2.232, 14.909], [9.06, 3.06, 6.81], [9.16, 4.525, 7.455], [2.323, 1.757, 8.681], [9.253, 3.546, 11.638], [6.168, 4.096, 11.763], [1.516, 7.991, 10.212], [2.502, 4.258, 5.452], [5.231, 5.897, 5.674], [9.151, 8.082, 9.578], [5.069, 3.1, 11.069], [0.892, 1.212, 9.203], [1.892, 6.64, 9.244], [5.464, 6.86, 11.382], [2.677, 3.815, 15.483], [6.396, 6.218, 6.818], [5.075, 8.72, 13.502], [6.425, 4.864, 7.755], [9.197, 1.808, 7.844], [2.219, 4.682, 16.792], [5.918, 7.503, 7.673], [6.14, 3.351, 7.178], [2.119, 2.193, 7.129], [5.834, 2.175, 8.247], [2.961, 2.93, 9.595], [3.899, 4.96, 6.101], [6.02, 9.635, 14.409], [10.445, 3.09, 5.87], [4.702, 3.563, 6.429], [7.106, 6.504, 18.497], [2.96, 1.23, 11.529], [5.522, 7.999, 10.205], [7.587, 3.347, 11.8], [6.336, 5.549, 10.993], [3.463, 2.748, 11.124], [1.11, 7.514, 11.672], [8.967, 0.651, 10.157], [7.493, 2.953, 6.295], [3.357, 0.6, 19.627], [3.963, 6.361, 11.812], [0.179, 8.67, 9.471], [2.72, 5.083, 14.386], [9.209, 6.753, 8.662], [0.376, 6.528, 6.843], [5.028, 0.92, 8.912], [0.333, 0.498, 14.294], [9.854, 1.72, 9.326], [5.696, 10.062, 8.412], [9.309, 6.097, 7.213], [1.32, 4.409, 7.824], [4.306, 7.849, 17.454], [7.374, 10.211, 22.672], [5.551, 3.747, 20.887], [2.12, 2.476, 24.438], [5.624, 3.847, 22.962], [3.9, 7.856, 14.202], [5.702, 4.419, 17.13], [3.876, 6.431, 24.065], [5.698, 8.012, 16.615], [2.124, 3.846, 22.965], [6.627, 9.878, 16.263], [9.123, 9.098, 22.965], [10.449, 8.662, 18.353], [5.627, 5.286, 24.489], [5.396, 10.475, 19.305], [9.229, 10.312, 18.671], [7.373, 7.686, 22.481], [0.376, 6.432, 24.065], [0.371, 7.684, 22.481], [9.124, 7.727, 24.438], [5.12, 0.252, 17.197], [0.312, 7.707, 20.153], [5.626, 10.536, 24.488], [5.146, 2.46, 16.892], [7.225, 9.577, 18.818], [0.632, 3.566, 18.783], [9.206, 3.62, 20.858], [2.121, 7.726, 24.44], [9.412, 6.393, 17.179], [2.123, 9.096, 22.966], [7.376, 6.432, 24.064], [3.869, 7.684, 22.482], [0.729, 0.728, 19.268], [0.374, 1.183, 24.063], [0.374, 10.21, 22.675], [3.976, 2.474, 20.387], [3.128, 2.282, 17.769], [2.078, 3.06, 20.887], [2.926, 8.103, 16.654], [0.37, 2.434, 22.479], [5.654, 2.124, 18.867], [9.59, 5.031, 12.118], [9.908, 8.002, 16.256], [0.207, 2.36, 20.414], [9.124, 10.536, 24.488], [3.868, 2.434, 22.479], [5.661, 5.027, 19.102], [0.376, 4.962, 22.675], [2.125, 10.535, 24.489], [1.292, 6.086, 19.258], [5.621, 2.477, 24.434], [5.674, 1.098, 20.956], [7.256, 2.421, 20.414], [2.127, 5.284, 24.49], [3.874, 1.183, 24.063], [9.121, 2.477, 24.434], [3.874, 4.961, 22.675], [5.622, 7.727, 24.436], [9.124, 3.848, 22.963], [1.699, 2.52, 15.169], [7.375, 1.184, 24.061], [3.873, 10.21, 22.675], [7.392, 3.985, 19.201], [8.604, 9.512, 16.612], [5.624, 9.098, 22.964], [4.021, 7.636, 20.357], [7.37, 2.436, 22.478], [5.548, 8.938, 20.809], [7.43, 7.655, 20.201], [9.125, 5.286, 24.488], [9.122, 6.517, 20.272], [7.375, 4.963, 22.673], [5.688, 6.455, 20.611], [6.06, 7.696, 12.67], [9.162, 8.991, 20.665], [4.114, 3.111, 15.343], [7.396, 5.907, 16.346], [2.542, 8.605, 15.028], [8.855, 1.185, 20.168], [1.402, 0.335, 16.779], [5.427, 4.515, 13.185], [2.148, 8.441, 20.764], [3.716, 5.023, 12.965], [9.28, 4.901, 18.785], [2.185, 0.908, 18.271], [7.678, 10.117, 11.366], [8.4, 3.966, 16.686], [9.897, 6.988, 12.836], [8.712, 7.233, 14.836], [8.769, 8.091, 11.179], [2.058, 4.641, 18.545], [3.626, 4.304, 19.324], [8.511, 0.229, 13.148], [4.193, 6.541, 18.413], [6.907, 1.663, 16.147]]}, "notes_on_the_results": {"known_limit": "Where our DFT code holds a lanthanide's 4f shell in the core, it uses pslibrary's PAW files with an added f projector. That projector was set by agreement with VASP, so a repeat in VASP isn't wholly independent. "}, "run_times": ["melt and quench of 2 cells with the learned potential PET-MAD, 64 runs (166 atoms): 1,964 to 5,375 s each on 4 vCPUs (AMD EPYC, Intel Xeon).", "r²SCAN relaxation in our DFT code, 128 runs (166 atoms): 105 to 1,311 s each on 16 vCPUs (AMD EPYC, Intel Xeon).", "HSE06 single point in our DFT code, 4 runs (166 atoms): 472 to 553 s each on 16 vCPUs (AMD EPYC)."]}